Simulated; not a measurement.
{"formula": "C24H30Cl2N6Pd", "space_group": "P-1", "property": "spin–orbit splittings at the band edges", "method": {"name": "r²SCAN with spin–orbit coupling", "program": "dft", "known_error": "In our tests on 11 semiconductors with no atom heavier than tellurium, r²SCAN's split-off energies were typically 5% under the measured ones (in Carrier and Wei, arXiv:cond-mat/0403409), while its gaps are usually too narrow, and its spin splittings have had only one test against measurement (Sakano et al., arXiv:1205.3005)."}, "notes": ["The bands, and so the gap, were made self-consistent with spin–orbit coupling, with no atom moved.", "The crystal has an inversion, which with time reversal keeps every level twofold, so no band's spins are split.", "Coordinates of k are in the reciprocal axes of the conventional cell.", "The remaining notes are on the crystal's structure and ground state.", "In a crystal of molecules, the gap in r²SCAN+rVV10 was typically 35 to 45% narrower than by G₀W₀ in our tests."], "caution": "The crystal's structure or ground state is in some doubt; see the notes after the results.", "structure": {"cell": {"a": 7.148, "b": 8.291, "c": 10.645, "alpha": 81.33, "beta": 76.77, "gamma": 88.98}, "sites": [["N", "2i", 0.2251, 0.7247, 0.1105], ["N", "2i", 0.373, 0.268, 0.5253], ["N", "2i", 0.4028, 0.8568, 0.9365], ["H", "2i", 0.0411, 0.5287, 0.8674], ["H", "2i", -0.0284, 0.5397, 0.4042], ["H", "2i", 0.0086, 0.2154, 0.7545], ["H", "2i", 0.1187, 0.3332, 0.9288], ["H", "2i", 0.1625, 0.0881, 0.5959], ["H", "2i", 0.1562, 0.4443, 0.3025], ["H", "2i", 0.2276, 0.4272, 0.7685], ["H", "2i", 0.2094, 0.619, 0.3677], ["H", "2i", 0.2383, 0.9498, 0.4011], ["H", "2i", 0.3057, 0.6983, 0.7639], ["H", "2i", 0.3372, 0.2778, 0.0655], ["H", "2i", 0.3541, 0.0549, 0.8065], ["H", "2i", 0.405, 0.5681, 0.5653], ["H", "2i", 0.4056, 0.9612, 0.1742], ["H", "2i", 0.4336, 0.5481, 0.1585], ["Pd", "1a", 0, 0, 0], ["C", "2i", 0.0524, 0.6718, 0.2138], ["C", "2i", 0.0925, 0.4101, 0.8421], ["C", "2i", 0.103, 0.5623, 0.3281], ["C", "2i", 0.2242, 0.8519, 0.0147], ["C", "2i", 0.2786, 0.1351, 0.5137], ["C", "2i", 0.3223, 0.0559, 0.4049], ["C", "2i", 0.402, 0.6511, 0.0926], ["C", "2i", 0.4268, 0.7473, 0.6872], ["C", "2i", 0.4707, 0.9702, 0.8165], ["C", "2i", 0.4735, 0.1151, 0.3014], ["C", "2i", 0.4818, 0.676, 0.5748], ["C", "2i", 0.4855, 0.2655, 0.0171], ["Cl", "2i", 0.0306, 0.1093, 0.1835]], "relaxed_in": "r²SCAN+rVV10", "starting_structure": "a measured one from the Crystallography Open Database"}, "values": {"r²SCAN_gap_without_the_coupling_eV": 3.32, "r²SCAN_gap_with_the_coupling_eV": 3.26, "valence_top_at": "near k = (0, 0.5, 0.04)", "conduction_bottom_at": "near k = (0.5, −0.17, 0.42)", "valence_spin_splitting_meV": 0, "valence_spin_splitting_coefficient_α_eV_Å": 0, "conduction_spin_splitting_meV": 0, "conduction_spin_splitting_coefficient_α_eV_Å": 0}, "ground_state": {"method": "r²SCAN+rVV10", "program": "dft", "energy_above_hull_meV_per_atom": 188, "magnetic_order": "none"}, "notes_on_the_results": {"notes": ["Without the coupling, the valence edge at the zone-boundary point k = (0, 0.5, 0.5) has three levels within 266 meV. With it, the second pair of levels there lies 97 meV lower than the first, and the third 354 meV lower. The closest fit to one threefold level has a split-off energy of 188 meV. That doesn't count as a value, since without the coupling another level lies only 231 meV beyond them, and may be among those pairs.", "Without the coupling, the conduction edge isn't a threefold level that lies clear of the other bands, so it gets no split-off energy.", "The remaining notes are on the crystal's structure and ground state.", "The crystal's relaxation moved far from the starting structure."]}, "run_times": {"this_property": ["r²SCAN single point, 2 runs (63 atoms): 13 s (18 k-points) and 21 s (72 k-points) on 16 vCPUs.", "r²SCAN single point with band energies, 2 runs (63 atoms, 18 k-points): 11 s (bands at 43 k-points) and 17 s (bands at 82 k-points) on 16 vCPUs (AMD EPYC).", "r²SCAN+SOC single point with band energies (63 atoms, 18 k-points, with a search for the band edges over many further k-points): 41 s on 16 vCPUs (Intel Xeon).", "Together these used 27 vCPU-minutes."]}}